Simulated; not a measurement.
{"formula": "RbAcPtO3", "space_group": "C2/m", "property": "Bader charges", "method": {"name": "r²SCAN, with Bader's analysis of the density", "program": "our DFT code", "known_error": "In our tests on over 100 crystals, our DFT code's and VASP's mean charges of an element differed by 0.01 e in the median, and by about 0.3 e at most, in perchlorates, where our DFT code's match a calculation with all the electrons."}, "notes": ["Sites are numbered by element in the order of the structure's list, and are given only where an element's atoms differ by 0.05 e or more.", "A Bader charge is not an oxidation state: in a salt it's usually smaller, and in an alloy it also counts how the atoms share the space.", "Our own script averages the atoms' charges, and gives any maximum of the density on a bond between two like atoms of a non-metal or metalloid to those atoms.", "The values leave out spin–orbit coupling."], "caution": "The crystal's structure or ground state is in some doubt; see the notes after the results.", "values": {"mean_charges_e": {"Rb": 0.82, "Pt": 0.7, "Ac": 2.22, "O": -1.25}, "charges_of_unlike_sites_e": {"O1": -1.17, "O2": -1.3, "O3": -1.27}, "mean_basin_volumes_Å3": {"Rb": 24.9, "Pt": 19.8, "Ac": 21.4, "O": 13.9}}, "structure": {"cell": {"a": 13.886, "b": 4.037, "c": 8.025, "beta": 106.34}, "sites": [["Rb", "4i", 0.1371, 0, 0.0619], ["Pt", "4i", 0.4925, 0, 0.7197], ["Ac", "4i", 0.1508, 0, 0.5856], ["O", "4i", 0.0073, 0, 0.3124], ["O", "4i", 0.3365, 0, 0.6328], ["O", "4i", 0.3529, 0, 0.217]], "relaxed_in": "r²SCAN", "starting_structure": "a calculated one from the Alexandria database"}, "ground_state": {"method": "r²SCAN", "program": "our DFT code", "energy_above_hull_meV_per_atom": 26, "magnetic_order": "none"}, "notes_on_the_results": {"notes": ["The remaining notes are on the crystal's structure and ground state.", "In our tests on compounds of Rh, Ir, Pd, Pt or Au with oxygen or a halogen, so narrow a gap in r²SCAN was typically 45 to 65% narrower than HSE06's, which may itself be too wide."]}, "run_times": {"this_property": ["Our DFT code, r²SCAN single point with Bader charges (12 atoms, 200 k-points): 62 s on 4 vCPUs (Intel Xeon)."]}}